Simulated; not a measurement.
{"formula": "TiRh4Ir", "space_group": "Cmmm", "property": "relaxed structure and formation energy", "method": {"name": "r²SCAN", "program": "dft", "known_error": "On alloys and other crystals with few anions or none in our tests, it missed measured formation enthalpies by 0.05 eV per atom and volumes by 1.5% on average. Its competing phases and elements may have used any of our builds. Put on one zero, their energies agreed within 0.13 meV per atom in nine of ten, but about one magnetic run in fifty ended in another state."}, "notes": ["A learned potential took the relaxation's first steps, and DFT finished it. No distortion of lower symmetry was looked for, except any that an order of spins or orbitals brings, so the crystal may be unstable against one.", "The values with spin–orbit coupling rest on a further run, with no atom moved. All the others leave it out.", "The hull is built from a list of measured and predicted phases of these elements, in the same method. Most of those were relaxed by a learned potential and then loosely by DFT, which in a few left the potential's cell as it was.", "In our tests the cohesive energies of 22 transition metals missed by 0.4 eV per atom on average, and a compound carries its elements' errors in proportion.", "The states at the Fermi level are averaged over about 0.1 eV.", "A label such as Rh1 counts that element's sites, in the structure's order.", "The formation energy is relative to ω-Ti (lower in r²SCAN than its usual form), fcc Rh and fcc Ir.", "Our list of phases has no other structure of this formula, so none was compared."], "structure": {"cell": {"a": 3.814, "b": 11.508, "c": 3.819}, "sites": [["Ti", "2a", 0, 0, 0], ["Rh", "4i", 0, 0.3359, 0], ["Rh", "4j", 0, 0.166, 0.5], ["Ir", "2c", 0.5, 0, 0.5]], "relaxed_in": "r²SCAN", "before_relaxation": {"source": "a calculated one from the Alexandria database", "space_group": "Cmmm", "cell": {"a": 3.851, "b": 11.606, "c": 3.852}, "sites": [["Ti", "2a", 0, 0, 0], ["Rh", "4i", 0, 0.3361, 0], ["Rh", "4j", 0, 0.1657, 0.5], ["Ir", "2c", 0.5, 0, 0.5]]}}, "values": {"formation_energy_eV_per_atom": -0.467, "energy_above_hull_meV_per_atom": 19, "cohesive_energy_eV_per_atom": 6.06, "band_gap_eV": 0.0, "states_at_fermi_level_per_eV_per_atom": 0.93, "unenhanced_sommerfeld_coefficient_mJ_per_K2_per_mol_of_atoms": 2.2, "density_g_per_cm3": 12.91, "volume_Å3_per_atom": 13.97, "magnetic_order": "none", "formation_energy_with_spin_orbit_eV_per_atom": -0.467, "band_gap_with_spin_orbit_eV": 0.0, "states_at_fermi_level_with_spin_orbit_per_eV_per_atom": 0.94, "dimensions_of_bonding": 3, "is_polar": false, "nearest_neighbours_Å": {"Ti–Rh": 2.68, "Rh–Ir": 2.69, "Rh–Rh": 2.7}, "neighbours": {"Ti": "8 Rh (4 at 2.68 and 4 at 2.70 Å) and 4 Ir at 2.70 Å [cuboctahedron]", "Rh1": "2 Ti at 2.68 Å, 2 Ir at 2.69 Å and 8 Rh (4 at 2.70, 2 at 2.73 and 2 at 2.75 Å) [cuboctahedron]", "Rh2": "8 Rh (4 at 2.70, 2 at 2.72 and 2 at 2.73 Å), 2 Ir at 2.70 Å and 2 Ti at 2.70 Å [cuboctahedron]", "Ir": "8 Rh (4 at 2.69 and 4 at 2.70 Å) and 4 Ti at 2.70 Å [cuboctahedron]"}, "shortest_distances_of_other_pairs_Å": {"Ti–Ti": 3.81, "Ir–Ir": 3.81}, "lowest_mixture_of_other_formulas": [{"formula": "TiRh7", "space_group": "Fm-3m", "share_of_atoms": 0.667, "formation_energy_eV_per_atom": -0.354, "structure_is_from": "Alexandria"}, {"formula": "TiRhIr2", "space_group": "P4/mmm", "share_of_atoms": 0.333, "formation_energy_eV_per_atom": -0.749, "structure_is_from": "OQMD"}], "energy_above_that_mixture_meV_per_atom": 19}, "notes_on_the_results": {"notes": ["No lower state came from starting with parallel or opposed spins."]}, "run_times": {"relaxation_and_ground_state": ["The learned potential PET-MAD, first guess at the structure, which DFT may not use (6 atoms): 15 s on 4 vCPUs (AMD EPYC).", "r²SCAN single point, 21 runs: from 8 s (6 atoms, 378 k-points, light settings) to 33 s (12 atoms, 200 k-points, spin-polarised, light settings) on 4 vCPUs (AMD EPYC), summing to 5.6 min.", "r²SCAN relaxation (6 atoms, 480 k-points, 6 steps): 17 s on 4 vCPUs (AMD EPYC).", "r²SCAN relaxation (6 atoms, 972 k-points, 3 steps): 12 s on 16 vCPUs (AMD EPYC).", "r²SCAN single point with band energies (6 atoms, 540 k-points, bands at 375 k-points): 19 s on 4 vCPUs (AMD EPYC).", "r²SCAN single point with density of states (6 atoms, 288 k-points, 2,304-point k-mesh for the density of states): 18 s on 4 vCPUs (AMD EPYC).", "r²SCAN+SOC single point with density of states (6 atoms, 288 k-points, 2,304-point k-mesh for the density of states): 21 s on 16 vCPUs (AMD EPYC).", "Together these used 36 vCPU-minutes."]}}